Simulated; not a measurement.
{"formula": "RhPd3Si4", "space_group": "Pm", "property": "relaxed structure and formation energy", "method": {"name": "r²SCAN", "program": "dft", "known_error": "On alloys and other crystals with few anions or none in our tests, it missed measured formation enthalpies by 0.05 eV per atom and volumes by 1.5% on average. Its competing phases and elements may have used one too. Put on one zero, their energies agreed within 0.13 meV per atom in nine of ten, but about one magnetic run in fifty ended in another state."}, "notes": ["A learned potential took the relaxation's first steps, and DFT finished it. No distortion of lower symmetry was looked for, except any that an order of spins or orbitals brings, so the crystal may be unstable against one.", "The hull is built from a list of measured and predicted phases of these elements, in the same method. Most of those were relaxed by a learned potential and then loosely by DFT, which in a few left the potential's cell as it was.", "In our tests the cohesive energies of 22 transition metals missed by 0.4 eV per atom on average, and a compound carries its elements' errors in proportion.", "The states at the Fermi level are averaged over about 0.1 eV.", "A label such as Pd1 counts that element's sites, in the structure's order.", "The formation energy is relative to fcc Rh, fcc Pd (ferromagnetic in r²SCAN, unlike the real metal; the moments lower that metal by about 10 meV per Pd atom) and diamond Si.", "Our list of phases has no other structure of this formula, so none was compared."], "structure": {"cell": {"a": 5.562, "b": 3.389, "c": 6.148, "beta": 90.25}, "sites": [["Rh", "1a", 0, 0, 0], ["Pd", "1a", 0.4989, 0, 0.118], ["Pd", "1b", 0.0052, 0.5, 0.6127], ["Pd", "1b", 0.5032, 0.5, 0.5033], ["Si", "1a", 0.321, 0, 0.7419], ["Si", "1a", 0.8298, 0, 0.3725], ["Si", "1b", 0.1731, 0.5, 0.2311], ["Si", "1b", 0.6922, 0.5, 0.8845]], "relaxed_in": "r²SCAN", "before_relaxation": {"source": "a guess, made by putting other elements into another crystal's structure, and relaxing or resizing it with learned potentials", "space_group": "Pm", "cell": {"a": 5.531, "b": 3.411, "c": 6.149, "beta": 90.28}, "sites": [["Rh", "1a", 0, 0, 0], ["Pd", "1a", 0.5, 0, 0.118], ["Pd", "1b", 0.0056, 0.5, 0.6121], ["Pd", "1b", 0.5037, 0.5, 0.5026], ["Si", "1a", 0.3225, 0, 0.7423], ["Si", "1a", 0.8328, 0, 0.372], ["Si", "1b", 0.1717, 0.5, 0.2292], ["Si", "1b", 0.6922, 0.5, 0.8835]]}}, "values": {"formation_energy_eV_per_atom": -0.613, "energy_above_hull_meV_per_atom": 0, "cohesive_energy_eV_per_atom": 5.17, "band_gap_eV": 0.0, "states_at_fermi_level_per_eV_per_atom": 0.22, "unenhanced_sommerfeld_coefficient_mJ_per_K2_per_mol_of_atoms": 0.51, "density_g_per_cm3": 7.66, "volume_Å3_per_atom": 14.49, "magnetic_order": "none", "dimensions_of_bonding": 3, "is_polar": true, "nearest_neighbours_Å": {"Rh–Si": 2.39, "Pd–Si": 2.41}, "neighbours": {"Rh": "6 Si at 2.39 to 2.51 Å and 4 Pd (1 at 2.87, 1 at 2.88 and 2 at 2.92 Å)", "Pd1 and Pd2": "6 Si at 2.41 to 2.58 Å, 2 Rh at 2.87 to 2.92 Å and 2 Pd at 2.85 to 2.91 Å", "Pd3": "6 Si at 2.46 to 2.61 Å and 4 Pd (1 at 2.85, 1 at 2.87 and 2 at 2.91 Å)", "Si1 and Si2": "1 Rh at 2.39 to 2.48 Å, 5 Pd at 2.41 to 2.61 Å and 2 Si at 2.70 to 2.81 Å", "Si3": "2 Rh at 2.41 Å, 4 Pd (1 at 2.48, 1 at 2.53 and 2 at 2.58 Å) and 2 Si at 2.70 Å", "Si4": "4 Pd (1 at 2.42, 2 at 2.47 and 1 at 2.56 Å), 2 Rh at 2.51 Å and 2 Si at 2.81 Å"}, "shortest_distances_of_other_pairs_Å": {"Rh–Rh": 3.39}, "lowest_mixture_of_other_formulas": [{"formula": "RhPdSi2", "space_group": "Pmc2_1", "share_of_atoms": 0.5, "formation_energy_eV_per_atom": -0.709, "structure_is_by_analogy": true}, {"formula": "Pd2Si", "space_group": "P-62m", "share_of_atoms": 0.375, "formation_energy_eV_per_atom": -0.683, "structure_is_from": "the Materials Project"}, {"formula": "Si", "share_of_atoms": 0.125}], "energy_above_that_mixture_meV_per_atom": -3}, "notes_on_the_results": {"notes": ["The relaxed crystal is itself among the listed phases, one built by analogy with a form of RhPd₃Ge₄.", "No lower state came from starting with parallel or opposed spins."]}, "run_times": {"relaxation_and_ground_state": ["The learned potential PET-MAD, first guess at the structure, which DFT may not use (8 atoms): 9 s on 4 vCPUs (Intel Xeon).", "r²SCAN single point, 7 runs (8 atoms): from 14 s (280 k-points, light settings) to 34 s (280 k-points, spin-polarised, light settings) on 4 vCPUs (AMD EPYC), summing to 2.7 min.", "r²SCAN single point, 5 runs: from 14 s (16 atoms, 140 k-points, spin-polarised, light settings) to 24 s (16 atoms, 144 k-points, spin-polarised, light settings) on 16 vCPUs, summing to 90 s.", "r²SCAN relaxation, 2 runs (8 atoms, 5 steps): 15 s (320 k-points) and 31 s (720 k-points) on 16 vCPUs (AMD EPYC).", "r²SCAN single point with band energies (8 atoms, 400 k-points, bands at 497 k-points): 15 s on 16 vCPUs (AMD EPYC).", "Together these used 52 vCPU-minutes."]}}